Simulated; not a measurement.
{"formula": "Cs2SiSe4", "space_group": "C2/m", "property": "band gap under pressure", "method": {"name": "r²SCAN+rVV10, from cells of slightly less and more volume with the shape and atoms relaxed, at 0 K", "program": "dft", "known_error": "In our tests of r²SCAN on nine mostly stiff crystals without moments, the gap's dE/d ln V was on average 1.0 eV from the measured one and its dE/dP 7 meV per GPa, though a soft crystal's error per GPa can be many times that."}, "notes": ["The remaining notes are on the crystal's structure and ground state.", "The gap in r²SCAN+rVV10 is typically 20 to 30% too narrow, by our tests."], "structure": {"cell": {"a": 15.162, "b": 7.577, "c": 10.027, "beta": 121.97}, "sites": [["Cs", "4i", 0.0878, 0, 0.3522], ["Cs", "4i", 0.3407, 0, 0.2186], ["Si", "4i", 0.3435, 0, 0.7997], ["Se", "4i", 0.1869, 0, 0.7687], ["Se", "4i", 0.3731, 0, 0.6072], ["Se", "8j", 0.0887, 0.2554, 0.0361]], "relaxed_in": "r²SCAN+rVV10", "starting_structure": "a measured one from the Crystallography Open Database"}, "values": {"gap_slope_with_pressure_meV_per_GPa": -73.4, "gap_slope_with_log_volume_eV": 1.21, "least_direct_gap_slope_with_log_volume_eV": 1.35, "hydrostatic_bulk_modulus_GPa": 16.5}, "ground_state": {"method": "r²SCAN+rVV10", "program": "dft", "energy_above_hull_meV_per_atom": 0, "band_gap_eV": 2.24, "magnetic_order": "none"}, "notes_on_the_results": {"notes": ["With 2% less and more volume (steps of 0.02 in ln V), and the shape and atoms relaxed, the pressure changes by +0.35 and −0.31 GPa, which is a bulk modulus of 16.5 GPa. Each 1% of volume changes a by 0.28%, b by 0.37% and c by 0.36%, and the angles too.", "The r²SCAN+rVV10 gap changes by −27 meV when squeezed and by +22 meV when stretched, so dE/d ln V is 1.21 eV and dE/dP is −73.4 meV per GPa.", "The least direct gap changes by −28 meV when squeezed and by +26 meV when stretched, so its dE/d ln V is 1.35 eV and its dE/dP is −81.8 meV per GPa."]}, "run_times": {"this_property": ["r²SCAN+rVV10 relaxation in a fixed cell, 7 runs (14 atoms, 96 k-points): from 13 s (1 step) to 52 s (8 steps) on 16 vCPUs (AMD EPYC), summing to 3.7 min.", "r²SCAN+rVV10 single point with band energies, 3 runs (14 atoms, 24 k-points, bands at 49 k-points): 7 to 15 s each on 16 vCPUs (AMD EPYC), summing to 35 s.", "Together these used 68 vCPU-minutes."]}}